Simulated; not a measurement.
{"formula": "CsAu", "space_group": "Pm-3m", "property": "orbital make-up of the electronic states", "method": {"name": "r²SCAN, with Löwdin's projections of the states", "program": "our DFT code", "known_error": "In our tests on 61 crystals, our DFT code and VASP agreed within 0.05 eV on a centre and 1 point on a share nine times in ten, but another choice of orbitals often changes a share by 10 to 60% of itself, and typically moves a centre by 0.1 eV, or by 0.3 for an early metal's d and 0.7 for a metal's p."}, "notes": ["Our DFT code projects the states on free atoms' orbitals, made orthogonal by Löwdin's method, and our own script averages over energy, so counts and shares are approximate.", "A shell's centre is the mean energy of the middle 80% of its filled states, over all its element's atoms, and its marks are the means around their 10% and 90% points. Its count includes its share of the bonds, so a formally empty shell has one too.", "Energies are from the valence-band top, and states are counted down to −12 eV, or −17 for Cs 5p. A shell may have gaps between its marks, so its centre is a mean and needn't be a level. Weight in a distant band can pull a mark far out, and the centre too.", "The shares of the highest filled and the lowest empty state are means over any states that are degenerate with them. Those within 0.3 eV can differ, since a flatter band nearby can outweigh that state.", "The empty d shell of Cs isn't projected on, so the other atoms' shares take in part of that weight.", "These states are calculated without spin–orbit coupling, which would split Au 5d and Cs 5p.", "The remaining notes are on the crystal's structure and ground state.", "A real form can lie above another if it is made at high pressure or temperature. DFT can also misrank two forms, as r²SCAN puts rutile above anatase, and hcp Co above bcc.", "In an intermetallic compound, boride, carbide or silicide of a transition metal, the gap in r²SCAN can be too wide as well as too narrow."], "caution": "Some of these results are doubtful; see the notes after them.", "structure": {"cell": {"a": 4.274}, "sites": [["Cs", "1a", 0, 0, 0], ["Au", "1b", 0.5, 0.5, 0.5]], "relaxed_in": "r²SCAN", "starting_structure": "a measured one from the Crystallography Open Database"}, "values": {"filled_shells": {"Cs 5p": {"electrons_per_atom": 6.0, "centre_eV": -8.68, "lower_mark_eV": -9.0, "upper_mark_eV": -8.4}, "Au 5d": {"electrons_per_atom": 9.9, "centre_eV": -2.25, "lower_mark_eV": -2.5, "upper_mark_eV": -2.1}}, "shares_within_0.3_eV_of_the_valence_band_top_percent": {"the rest": 100}, "shares_within_0.3_eV_of_the_conduction_band_bottom_percent": {"the rest": 100}, "shares_of_the_highest_filled_state_percent": {"the rest": 100}, "shares_of_the_lowest_empty_state_percent": {"the rest": 100}}, "ground_state": {"method": "r²SCAN", "program": "our DFT code", "energy_above_hull_meV_per_atom": 6, "magnetic_order": "none"}, "notes_on_the_results": {"notes": ["The highest energy at which Cs 5p holds most of the states is −8.22 eV, and the next band begins 5.30 eV above that.", "The rest of the states lies in shells that aren't named, such as most elements' outer s, or in no orbital, as between the atoms. At the valence-band top and conduction-band bottom it is so large that the named shells are a poor description. Most metals' empty p shells aren't projected on, so their neighbours' counts and shares take in part of that weight.", "The remaining notes are on the crystal's structure and ground state.", "The crystal lies 6 meV per atom above another structure of this formula, one from Alexandria in space group Cmcm."]}, "run_times": {"this_property": ["Our DFT code, r²SCAN single point with density of states (2 atoms, 6×6×6 k-mesh, 13×13×13 k-mesh for the density of states): 4 s on 4 vCPUs (AMD EPYC)."]}}